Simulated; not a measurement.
{"formula": "Y(CO3)(OH)", "space_group": "P2_12_12_1", "property": "band gap", "method": {"name": "HSE06, without phonons or spin–orbit coupling, but for the values that name the coupling", "program": "dft"}, "notes": ["HSE06's band edges were sought on its k-mesh, at points where the ground state's bands lie at or near their edges, and where its own levels pointed to a narrower gap. So a place that symmetry doesn't fix is usually taken from those bands, and is only rough.", "Coordinates of k are in the reciprocal axes of the conventional cell."], "values": {"band_gap_eV": 7.26, "gap_type": "indirect", "valence_top_at": "Γ", "conduction_bottom_at": "near k = (0.38, 0, 0)", "least_direct_gap_eV": 7.33, "least_direct_gap_at": "Γ", "band_gap_with_spin_orbit_eV": 7.26}, "structure": {"cell": {"a": 4.807, "b": 6.979, "c": 8.497}, "sites": [["Y", "4a", 0.0187, 0.1189, 0.1642], ["H", "4a", 0.1223, 0.2547, 0.4659], ["C", "4a", 0.0062, 0.0473, 0.8314], ["O", "4a", -0.0025, 0.2988, 0.3839], ["O", "4a", 0.0244, 0.4457, 0.7919], ["O", "4a", 0.2029, 0.6095, 0.5901], ["O", "4a", 0.2472, 0.9196, 0.3833]], "relaxed_in": "r²SCAN", "starting_structure": "a calculated one from the Alexandria database"}, "ground_state": {"method": "r²SCAN", "program": "dft", "energy_above_hull_meV_per_atom": 0, "band_gap_eV": 5.96, "magnetic_order": "none"}, "notes_on_the_results": {"notes": ["Spin–orbit coupling doesn't change the gap in r²SCAN on this structure, and so is taken not to change HSE06's."], "on_the_method": {"known_error": "In our tests on 19 crystals other than halides to which it gave over 6 eV, HSE06 missed the measured gap, mostly an edge of absorption, by 0.65 eV on average, and was usually too narrow."}}, "run_times": {"this_property": ["HSE06 single point with band energies (28 atoms, 24 k-points, bands at 6 k-points): 16 s on 16 vCPUs (AMD EPYC).", "r²SCAN+SOC single point with band energies (28 atoms, 36 k-points, with a search for the band edges over many further k-points): 2.1 min on 16 vCPUs (Intel Xeon).", "Together these used 38 vCPU-minutes.", "Of these, the runs added for a study of the band edges with spin–orbit coupling (methods run: r²SCAN+SOC) used 34 vCPU-minutes.", "A calculation may also rest on runs that weren't added for it."]}}